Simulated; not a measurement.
{"material": "Bi(0001) on YB₆(111) (calcium hexaboride structure)", "family": "metal films on borides", "design": {"metal": "Bi(0001)", "substrate": "YB6(111)"}, "interface": "Bi(0001) on YB₆(111) (calcium hexaboride structure)", "metal_structure": "α-arsenic", "model": "A clean film on a clean face, at 0 K. It is strained to a common cell with at least six of its atoms to a layer, and never to a smaller one or a multiple of that, even where the two lattices match, so it usually meets the face at many different sites. The work of adhesion is the work to part them, or twice the metal's surface energy if that is less. The contact angle follows from it by the Young–Dupré equation.", "method": "r²SCAN+rVV10 with PAW at 450 eV, in the DFT code. The learned potential PET-MAD searched for the face's reconstruction and the film's placing, and DFT relaxed the lowest that it found, with the ceramic's lower half held and the film's outer layers rigid. There is no dipole correction. The metal's surface energy is for the film's own strain, by r²SCAN+rVV10, with its own PAW datasets and a smooth cutoff centred on 330 eV. The crystal was strained in the plane as the film is, and its planes' spacing was relaxed. A slab of eight such planes, with one cell in the plane and so no room to reconstruct, was relaxed, and counted from that crystal. With no strain that method gives 0.31 J/m², against 0.31 at 450 eV in the DFT code. Each material's crystal, the ceramic's surface energy and an insulator's band edges were calculated once beforehand, and aren't among this design's timed runs. The crystals and edges are from the DFT code, and a surface energy whose method isn't given above is from the DFT code.", "check_against_measurements": {"summary": "The work of adhesion was compared with published wetting, mostly read at second hand (Samsonov 1973, Passerone 2006 and 2007, and others). Nearly all is of liquid drops, whose works were divided by 0.78, the median ratio of the liquids' measured tensions to the calculated surface energies. On 18 pairs, changes were 1.21 J/m² off, against 1.36 for predicting none. All 18 were calculated to wet fully, though 13 were measured at over 90°, perhaps on oxidised faces. Each value is then twice the metal's surface energy, whatever the substrate. With one disputed pair, Cu on TiB₂, the method is no better than predicting no change. The height is unchecked. Those pairs are all on TiB₂, ZrB₂ and HfB₂, so the other borides are unchecked, as are films of Sb, Bi and compounds.", "properties": {"work of adhesion": {"bar": "missed, with an error in a change of 1.21 J/m² where at most 0.45 was allowed, and 55% of signs right where 80% were needed", "least_change_taken_as_resolved": "1.3 J/m²"}}}, "warnings": ["There is no spin–orbit coupling, which weakens the bonds of metallic bismuth, and lowers the conduction edge of a compound of lead or bismuth."], "caution": "Some of these results are doubtful; see the notes after them.", "work_of_adhesion_J_per_m2": 0.48, "work_to_part_J_per_m2": 0.48, "work_to_part_before_sides_relax_J_per_m2": 0.52, "work_to_part_by_PET_MAD_J_per_m2": 0.18, "given_back_as_sides_relax_J_per_m2": {"film": 0.01, "ceramic": 0.03}, "contact_angle_degrees": 29, "metal_surface_energy_J_per_m2": 0.26, "ceramic_surface_energy_mean_of_both_faces_J_per_m2": 1.6, "first_layer_above_highest_ceramic_atom_angstrom": 2.65, "first_layer_to_nearest_ceramic_atom": {"Bi–B": {"least_angstrom": 2.72, "mean_angstrom": 3.14, "film_atoms": 7, "film_atoms_near_the_least": 3, "near_means_within_angstrom": 0.35}, "Bi–Y": {"least_angstrom": 3.44, "mean_angstrom": 3.97, "film_atoms": 7, "film_atoms_near_the_least": 3, "near_means_within_angstrom": 0.35}}, "in_the_top_angstrom_of_a_cell_of_the_bare_face": "6 B and 1 Y", "area_angstrom2": 115.6, "film_principal_strains": [-0.0341, -0.0341], "angle_as_laid_between_film_shortest_in_plane_bond_and_face_shortest_repeat_degrees": 19.1, "k_mesh": [3, 3, 1], "crystals": ["YB₆ is indexed in Pm-3m, with a = 4.084 Å, as DFT relaxed it. It started from the Materials Project's entry mp-2203, which PET-MAD relaxed first.", "Bi is indexed in R-3m, with a = 4.521 Å, c = 12.034 Å, as DFT relaxed it. It started from the Crystallography Open Database's entry 9009658, which PET-MAD relaxed first."], "structure_relaxed_by_PET_MAD": {"cell_angstrom": [[5.776, 10.005, 0.0], [-11.552, 0.0, 0.0], [0.0, 0.0, 31.763]], "elements": ["B", "B", "B", "B", "B", "B", "B", "B", "B", "B", "B", "B", "Y", "Y", "Y", "Y", "B", "B", "B", "B", "B", "B", "B", "B", "B", "B", "B", "B", "B", "B", "B", "B", "B", "B", "B", "B", "B", "B", "B", "B", "Y", "Y", "Y", "Y", "B", "B", "B", "B", "B", "B", "B", "B", "B", "B", "B", "B", "B", "B", "B", "B", "B", "B", "B", "B", "B", "B", "B", "B", "Y", "Y", "Y", "Y", "B", "B", "B", "B", "B", "B", "B", "B", "B", "B", "B", "B", "B", "B", "B", "B", "B", "B", "B", "B", "B", "B", "B", "B", "Y", "Y", "Y", "Y", "B", "B", "B", "B", "B", "B", "B", "B", "B", "B", "B", "B", "Bi", "Bi", "Bi", "Bi", "Bi", "Bi", "Bi", "Bi", "Bi", "Bi", "Bi", "Bi", "Bi", "Bi", "Bi", "Bi", "Bi", "Bi", "Bi", "Bi", "Bi", "Bi", "Bi", "Bi", "Bi", "Bi", "Bi", "Bi", "Bi", "Bi", "Bi", "Bi", "Bi", "Bi", "Bi", "Bi", "Bi", "Bi", "Bi", "Bi", "Bi", "Bi"], "positions_angstrom": [[-2.084, 4.54, 5.501], [0.804, 9.542, 5.501], [-7.86, 4.54, 5.501], [-4.972, 9.542, 5.501], [2.086, 4.538, 5.502], [4.974, 9.541, 5.502], [-3.69, 4.538, 5.502], [-0.802, 9.541, 5.502], [0.0, 0.928, 5.5], [2.888, 5.93, 5.5], [-5.776, 0.928, 5.5], [-2.888, 5.93, 5.5], [-2.89, 1.671, 6.113], [-0.002, 6.673, 6.113], [-8.666, 1.671, 6.113], [-5.778, 6.673, 6.113], [-0.861, 3.833, 6.274], [2.027, 8.835, 6.274], [-6.637, 3.833, 6.274], [-3.749, 8.835, 6.274], [0.862, 3.832, 6.275], [3.75, 8.835, 6.275], [-4.914, 3.832, 6.275], [-2.026, 8.835, 6.275], [0.0, 2.34, 6.273], [2.888, 7.342, 6.273], [-5.776, 2.34, 6.273], [-2.888, 7.342, 6.273], [0.869, 2.832, 7.724], [3.757, 7.835, 7.724], [-4.907, 2.832, 7.724], [-2.019, 7.835, 7.724], [-0.87, 2.833, 7.724], [2.018, 7.835, 7.724], [-6.646, 2.833, 7.724], [-3.758, 7.835, 7.724], [0.0, 4.338, 7.724], [2.888, 9.341, 7.724], [-5.776, 4.338, 7.724], [-2.888, 9.341, 7.724], [-5.776, 0.007, 8.303], [-2.888, 5.01, 8.303], [0.0, 0.007, 8.303], [2.888, 5.01, 8.303], [-3.758, 2.17, 8.683], [-0.87, 7.172, 8.683], [-9.534, 2.17, 8.683], [-6.646, 7.172, 8.683], [-2.018, 2.17, 8.683], [0.87, 7.172, 8.683], [-7.794, 2.17, 8.683], [-4.906, 7.172, 8.683], [-2.888, 0.663, 8.683], [0.0, 5.665, 8.683], [-8.664, 0.663, 8.683], [-5.776, 5.665, 8.683], [-2.002, 1.155, 10.097], [0.868, 6.171, 10.112], [-7.782, 1.181, 10.105], [-4.905, 6.164, 10.104], [-3.766, 1.144, 10.097], [-0.895, 6.149, 10.096], [-9.524, 1.182, 10.1], [-6.645, 6.185, 10.105], [-2.893, 2.661, 10.1], [-0.018, 7.672, 10.092], [-8.664, 2.712, 10.091], [-5.762, 7.695, 10.101], [-0.092, 3.309, 10.527], [2.823, 8.255, 10.536], [-5.726, 3.372, 10.569], [-2.876, 8.443, 10.542], [-0.825, 0.522, 11.033], [2.038, 5.555, 11.072], [-6.649, 0.486, 11.047], [-3.783, 5.465, 11.054], [-4.927, 0.478, 11.036], [-2.061, 5.471, 11.032], [-10.653, 0.518, 11.049], [-7.785, 5.542, 11.062], [-2.91, 3.973, 11.048], [-0.014, 8.991, 11.029], [-8.665, 4.056, 11.035], [-5.74, 9.031, 11.044], [-2.058, 4.474, 12.498], [0.846, 9.461, 12.484], [-7.777, 4.531, 12.498], [-4.877, 9.549, 12.514], [2.056, 4.574, 12.509], [4.959, 9.566, 12.491], [-3.774, 4.444, 12.504], [-0.871, 9.462, 12.483], [0.045, 1.031, 12.486], [2.937, 6.034, 12.53], [-5.793, 0.934, 12.497], [-2.94, 5.943, 12.495], [-2.942, 1.527, 12.713], [-0.216, 6.566, 12.732], [-8.699, 1.902, 12.714], [-5.773, 6.903, 12.79], [-0.777, 3.831, 13.216], [2.126, 8.825, 13.207], [-6.605, 3.702, 13.211], [-3.703, 8.776, 13.32], [0.82, 3.859, 13.243], [3.711, 8.885, 13.217], [-4.975, 3.696, 13.278], [-2.083, 8.72, 13.22], [0.049, 2.46, 13.203], [2.98, 7.449, 13.311], [-5.818, 2.328, 13.286], [-2.912, 7.368, 13.224], [-15.936, 8.789, 16.076], [-8.309, 7.332, 16.188], [-11.683, 10.308, 16.022], [-3.39, 13.023, 15.998], [-7.715, 11.678, 15.979], [-10.931, 14.731, 16.047], [-12.451, 6.08, 16.014], [-13.384, 8.433, 17.686], [-17.446, 6.961, 18.022], [-9.268, 9.764, 17.764], [-12.457, 12.686, 17.716], [-5.2, 11.246, 17.642], [-8.389, 14.145, 17.594], [-10.045, 5.382, 17.715], [-15.004, 6.514, 20.639], [-7.578, 5.085, 20.639], [-10.878, 7.944, 20.639], [-14.179, 10.802, 20.639], [-6.752, 9.373, 20.639], [-10.053, 12.231, 20.639], [-5.927, 13.66, 20.639], [-15.829, 8.896, 22.252], [-8.403, 7.467, 22.252], [-11.703, 10.326, 22.252], [-3.452, 13.184, 22.252], [-7.578, 11.755, 22.252], [-10.878, 14.613, 22.252], [-12.529, 6.038, 22.252], [-13.354, 8.42, 24.65], [-17.48, 6.991, 24.65], [-9.228, 9.849, 24.65], [-12.529, 12.708, 24.65], [-5.102, 11.278, 24.65], [-8.403, 14.137, 24.65], [-10.053, 5.562, 24.65], [-15.004, 6.514, 26.263], [-7.578, 5.085, 26.263], [-10.878, 7.944, 26.263], [-14.179, 10.802, 26.263], [-6.752, 9.373, 26.263], [-10.053, 12.231, 26.263], [-5.927, 13.66, 26.263]]}, "structure_relaxed_by_DFT": {"cell_angstrom": [[5.776, 10.005, 0.0], [-11.552, 0.0, 0.0], [0.0, 0.0, 31.763]], "elements": ["B", "B", "B", "B", "B", "B", "B", "B", "B", "B", "B", "B", "Y", "Y", "Y", "Y", "B", "B", "B", "B", "B", "B", "B", "B", "B", "B", "B", "B", "B", "B", "B", "B", "B", "B", "B", "B", "B", "B", "B", "B", "Y", "Y", "Y", "Y", "B", "B", "B", "B", "B", "B", "B", "B", "B", "B", "B", "B", "B", "B", "B", "B", "B", "B", "B", "B", "B", "B", "B", "B", "Y", "Y", "Y", "Y", "B", "B", "B", "B", "B", "B", "B", "B", "B", "B", "B", "B", "B", "B", "B", "B", "B", "B", "B", "B", "B", "B", "B", "B", "Y", "Y", "Y", "Y", "B", "B", "B", "B", "B", "B", "B", "B", "B", "B", "B", "B", "Bi", "Bi", "Bi", "Bi", "Bi", "Bi", "Bi", "Bi", "Bi", "Bi", "Bi", "Bi", "Bi", "Bi", "Bi", "Bi", "Bi", "Bi", "Bi", "Bi", "Bi", "Bi", "Bi", "Bi", "Bi", "Bi", "Bi", "Bi", "Bi", "Bi", "Bi", "Bi", "Bi", "Bi", "Bi", "Bi", "Bi", "Bi", "Bi", "Bi", "Bi", "Bi"], "positions_angstrom": [[-2.084, 4.54, 5.501], [0.804, 9.542, 5.501], [-7.86, 4.54, 5.501], [-4.972, 9.542, 5.501], [2.086, 4.538, 5.502], [4.974, 9.541, 5.502], [-3.69, 4.538, 5.502], [-0.802, 9.541, 5.502], [0.0, 0.928, 5.5], [2.888, 5.93, 5.5], [-5.776, 0.928, 5.5], [-2.888, 5.93, 5.5], [-2.89, 1.671, 6.113], [-0.002, 6.673, 6.113], [-8.666, 1.671, 6.113], [-5.778, 6.673, 6.113], [-0.861, 3.833, 6.274], [2.027, 8.835, 6.274], [-6.637, 3.833, 6.274], [-3.749, 8.835, 6.274], [0.862, 3.832, 6.275], [3.75, 8.835, 6.275], [-4.914, 3.832, 6.275], [-2.026, 8.835, 6.275], [0.0, 2.34, 6.273], [2.888, 7.342, 6.273], [-5.776, 2.34, 6.273], [-2.888, 7.342, 6.273], [0.869, 2.832, 7.724], [3.757, 7.835, 7.724], [-4.907, 2.832, 7.724], [-2.019, 7.835, 7.724], [-0.87, 2.833, 7.724], [2.018, 7.835, 7.724], [-6.646, 2.833, 7.724], [-3.758, 7.835, 7.724], [0.0, 4.338, 7.724], [2.888, 9.341, 7.724], [-5.776, 4.338, 7.724], [-2.888, 9.341, 7.724], [-5.776, 0.007, 8.303], [-2.888, 5.01, 8.303], [0.0, 0.007, 8.303], [2.888, 5.01, 8.303], [-3.758, 2.17, 8.683], [-0.87, 7.172, 8.683], [-9.534, 2.17, 8.683], [-6.646, 7.172, 8.683], [-2.018, 2.17, 8.683], [0.87, 7.172, 8.683], [-7.794, 2.17, 8.683], [-4.906, 7.172, 8.683], [-2.888, 0.663, 8.683], [0.0, 5.665, 8.683], [-8.664, 0.663, 8.683], [-5.776, 5.665, 8.683], [-2.002, 1.157, 10.102], [0.863, 6.175, 10.115], [-7.788, 1.18, 10.106], [-4.906, 6.159, 10.104], [-3.754, 1.152, 10.105], [-0.884, 6.162, 10.106], [-9.532, 1.171, 10.112], [-6.654, 6.172, 10.106], [-2.887, 2.667, 10.114], [-0.015, 7.682, 10.101], [-8.669, 2.695, 10.1], [-5.768, 7.679, 10.103], [-0.015, 3.354, 10.475], [2.883, 8.31, 10.486], [-5.733, 3.271, 10.485], [-2.9, 8.364, 10.496], [-0.848, 0.492, 11.06], [2.007, 5.54, 11.091], [-6.648, 0.515, 11.066], [-3.77, 5.494, 11.072], [-4.906, 0.5, 11.064], [-2.033, 5.493, 11.067], [-10.656, 0.495, 11.087], [-7.802, 5.534, 11.079], [-2.905, 3.981, 11.088], [-0.012, 9.004, 11.061], [-8.678, 4.029, 11.059], [-5.754, 8.991, 11.074], [-2.041, 4.501, 12.524], [0.851, 9.496, 12.502], [-7.807, 4.514, 12.5], [-4.898, 9.489, 12.534], [2.02, 4.527, 12.516], [4.922, 9.497, 12.504], [-3.77, 4.496, 12.531], [-0.879, 9.516, 12.502], [0.012, 0.984, 12.517], [2.89, 6.019, 12.548], [-5.77, 0.998, 12.509], [-2.902, 5.997, 12.508], [-2.81, 1.56, 12.737], [-0.117, 6.663, 12.738], [-8.672, 1.806, 12.716], [-5.76, 6.652, 12.672], [-0.801, 3.81, 13.287], [2.078, 8.825, 13.304], [-6.62, 3.755, 13.27], [-3.712, 8.79, 13.412], [0.81, 3.797, 13.292], [3.678, 8.842, 13.278], [-4.991, 3.808, 13.35], [-2.072, 8.794, 13.314], [-0.002, 2.406, 13.276], [2.9, 7.411, 13.395], [-5.789, 2.386, 13.335], [-2.859, 7.399, 13.295], [-15.851, 8.856, 16.07], [-8.345, 7.326, 16.148], [-11.657, 10.289, 15.956], [-3.354, 13.138, 16.05], [-7.602, 11.664, 16.032], [-10.834, 14.624, 16.111], [-12.471, 6.051, 16.062], [-13.332, 8.447, 17.703], [-17.42, 6.965, 17.897], [-9.249, 9.757, 17.73], [-12.432, 12.626, 17.743], [-5.097, 11.29, 17.701], [-8.314, 14.086, 17.707], [-10.054, 5.442, 17.8], [-14.995, 6.487, 20.422], [-7.569, 5.058, 20.422], [-10.869, 7.916, 20.422], [-14.17, 10.775, 20.422], [-6.744, 9.345, 20.422], [-10.044, 12.204, 20.422], [-5.918, 13.633, 20.422], [-15.82, 8.869, 22.035], [-8.394, 7.44, 22.035], [-11.695, 10.298, 22.035], [-3.443, 13.157, 22.035], [-7.569, 11.727, 22.035], [-10.869, 14.586, 22.035], [-12.52, 6.01, 22.035], [-13.345, 8.393, 24.433], [-17.471, 6.963, 24.433], [-9.219, 9.822, 24.433], [-12.52, 12.68, 24.433], [-5.093, 11.251, 24.433], [-8.394, 14.109, 24.433], [-10.044, 5.534, 24.433], [-14.995, 6.487, 26.046], [-7.569, 5.058, 26.046], [-10.869, 7.916, 26.046], [-14.17, 10.775, 26.046], [-6.744, 9.345, 26.046], [-10.044, 12.204, 26.046], [-5.918, 13.633, 26.046]]}, "notes_on_the_results": {"warnings": ["To fit the cell, the film's area is reduced by over 5%. The metal's surface energy is that strained film's. The comparison with measurements used unstrained ones, so it doesn't test this one.", "The work to part, the contact angle and any cap on the work of adhesion are the strained film's too. A thick film or a drop would shed the strain, and its values would need a less strained cell."]}, "run_times": ["search of a film's placings with PET-MAD (154 atoms): 108 s on 16 vCPUs (AMD EPYC).", "r²SCAN+rVV10 relaxation of a slab, 5 runs (42 to 154 atoms): 51 to 547 s each on 16 vCPUs (AMD EPYC, Intel Xeon).", "r²SCAN+rVV10 relaxation of a metal's crystal and slab, 2 runs (2 to 8 atoms): 14 to 132 s each on 16 vCPUs (AMD EPYC, Intel Xeon)."]}